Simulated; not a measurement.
{"material": "amorphous Sb₅₉Si₈Te₂₈Se₅", "family": "infrared chalcogenide glasses", "design": {"base": "Sb", "second": "Te", "second_percent": 28, "third": "Se", "third_percent": 5, "fourth": "Si", "fourth_percent": 8}, "nominal_atomic_percent": {"Sb": 59.0, "Se": 5.0, "Si": 8.0, "Te": 28.0}, "method": "One cell of this glass, which learned potentials quenched from the melt and DFT then relaxed. One cell's values scatter about the glass's. The melts were cooled under a load, which was chosen to bring six trial glasses near their measured densities. So fast a quench leaves more disorder than a real glass has, and the composition may really crystallise or unmix. VASP then calculated the cells in r²SCAN+rVV10 at one k-point, without spin. A cell counts as relaxed if no force is over 0.15 eV/Å. A learned potential proposes how the ions follow a strain or a field, and directions in which it slides are pinned. That can leave one cell's modulus a fifth too high. The moduli are Voigt's averages, an upper bound. Neighbours are counted within 0.4 Å of the sum of their covalent radii but not across four-membered rings, and their means are over the atoms. The mean bond length averages each kind of bond's median. The formation energy is from the elements' crystals and molecules, whose runs had their own cutoff and k-meshes, with no correction. The electrons' responses are plain r²SCAN's. The spectrum is of independent electrons on a finer mesh, with the empty bands raised by HSE06's shift. Tauc's line is fitted where α is 100,000 to 400,000 per cm. The index is at 1550 nm, from that spectrum alone. The index leaves out the defects' absorption, below the Tauc gap or under 0.25 eV in r²SCAN. A nearly gapless cell's index can be a fifth from the others'.", "check_against_measurements": {"summary": "Against measurements on chalcogenide films and glasses, this method's mean error, and its root-mean-square error in a change, were: density 3% low and 4% (32 cases, and 1 with no value); Young's modulus 14% low and 20% (32 cases); index 7% high and 11% (18 cases); dielectric constant κ 4% high and 24% (8 cases, and 2 with no value); Tauc gap 22% low and 29% (27 cases). Over amorphous materials of all sorts, they were 1% high and 2% for 50 bond lengths, and 1% high and 13% for 53 coordination numbers. Between like materials the Tauc gap did no better than predicting no change. There were too few cases to judge dielectric constant κ. No formation energy or thermal conductivity was compared.", "properties": {"density": {"bar": "met", "least_change_taken_as_resolved": "10%"}, "Young's modulus": {"bar": "missed, with an error in a change of 20%, against a bar of 13% and 44% for predicting no change", "least_change_taken_as_resolved": "22%"}, "refractive index": {"bar": "missed, with an error in a change of 11%, against a bar of 3.5% and 22% for predicting no change", "least_change_taken_as_resolved": "13%"}, "mean bond length": {"bar": "missed, with an error in a change of 2.7% among films, against a bar of 2% and 22% for predicting no change", "least_change_taken_as_resolved": "4%"}, "mean coordination number": {"bar": "missed, with an error in a change of 13% (15% among films), against a bar of 10% and 69% for predicting no change", "least_change_taken_as_resolved": "17%"}}, "failed": {"Tauc gap, between like materials": "an error in a change of 29%, against a bar of 9% and 24% for predicting no change"}}, "atoms_in_the_cell": {"Sb": 58, "Se": 5, "Si": 8, "Te": 28}, "density_g_per_cm3": 5.664, "youngs_modulus_gpa": 25.861, "mean_coordination": 2.909, "mean_bond_length_angstrom": 2.815, "formation_energy_ev_per_atom": 0.045, "refractive_index": 5.532, "tauc_gap_ev": 0.382, "bulk_modulus_gpa": 18.055, "shear_modulus_gpa": 10.252, "hse06_gap_between_levels_at_gamma_ev": 0.814, "failures": ["It gave no response to a field. Its Born charges missed their sum rule by over 0.1 e an atom, as a stalled run's can, and it is left out."], "structure_from_the_learned_potential": {"cubic_cell_side_angstrom": 14.74, "positions_angstrom": {"Sb": [[5.429, 5.496, 2.484], [12.558, 11.101, 13.823], [9.235, 3.029, 10.848], [8.263, 12.172, 12.394], [6.444, 11.23, 10.329], [7.851, 3.176, 5.702], [4.961, 2.968, 3.82], [2.127, 3.236, 3.173], [2.304, 8.305, 2.707], [11.218, 7.496, 4.806], [2.037, 1.123, 12.772], [7.104, 1.569, 12.449], [8.004, 10.089, 14.352], [5.215, 11.018, 0.186], [2.886, 7.625, 12.984], [5.085, 1.252, 1.387], [10.772, 2.98, 3.38], [10.537, 2.037, 8.405], [3.796, 13.563, 12.507], [11.211, 0.458, 4.66], [9.687, 4.649, 7.38], [13.225, 1.361, 6.728], [14.624, 9.679, 11.087], [13.962, 1.776, 0.576], [12.955, 9.907, 1.654], [11.54, 5.026, 13.81], [12.081, 4.933, 5.806], [7.566, 13.614, 2.39], [9.809, 1.515, 1.021], [2.937, 5.809, 8.948], [4.958, 0.049, 10.173], [6.323, 13.913, 13.853], [13.711, 5.94, 1.811], [8.289, 5.237, 3.241], [2.505, 11.113, 4.916], [0.346, 12.293, 6.931], [5.292, 3.77, 11.956], [13.575, 6.027, 8.14], [14.469, 12.091, 2.761], [5.959, 2.543, 7.847], [8.882, 0.633, 6.528], [1.264, 6.928, 6.815], [7.596, 3.08, 0.161], [0.526, 9.592, 8.268], [5.176, 14.317, 5.286], [13.612, 3.299, 3.02], [2.972, 0.881, 6.67], [10.816, 13.227, 14.584], [1.83, 11.273, 0.038], [11.438, 8.589, 10.859], [12.551, 14.188, 2.017], [8.486, 12.297, 4.832], [3.292, 2.39, 10.406], [4.79, 11.698, 6.626], [6.998, 4.498, 9.695], [12.97, 13.88, 8.602], [14.676, 13.236, 13.79], [4.482, 4.77, 6.618]], "Se": [[7.809, 13.062, 8.951], [9.055, 9.921, 7.433], [11.002, 12.858, 7.114], [6.096, 8.007, 7.823], [3.269, 9.944, 8.981]], "Si": [[4.324, 7.966, 9.298], [11.694, 2.407, 14.226], [13.44, 3.116, 11.297], [3.806, 12.922, 3.599], [5.63, 11.877, 2.586], [9.109, 11.832, 1.211], [7.619, 9.188, 9.075], [9.662, 11.796, 8.585]], "Te": [[0.574, 6.951, 11.033], [3.002, 13.432, 8.509], [8.804, 7.51, 10.518], [8.35, 7.023, 5.352], [10.173, 10.651, 3.187], [0.045, 4.032, 13.217], [2.532, 10.363, 12.142], [12.46, 8.633, 7.778], [14.302, 7.513, 4.077], [8.664, 5.409, 13.748], [0.682, 0.257, 5.075], [10.915, 8.554, 13.689], [11.04, 11.403, 10.663], [13.191, 11.309, 5.124], [2.74, 14.33, 1.812], [5.408, 7.798, 11.598], [0.693, 13.243, 11.097], [14.723, 2.819, 9.215], [4.36, 7.228, 4.483], [3.374, 2.895, 14.643], [12.065, 1.101, 12.061], [1.976, 5.646, 1.524], [0.337, 8.757, 0.118], [1.771, 4.081, 5.911], [11.671, 4.968, 10.913], [6.443, 10.307, 4.426], [4.591, 8.321, 0.72], [10.63, 6.697, 2.106]]}}, "structure_relaxed_by_dft": {"cubic_cell_side_angstrom": 14.887, "positions_angstrom": {"Sb": [[5.213, 5.8, 2.502], [12.767, 11.362, 13.673], [9.535, 3.052, 11.023], [8.377, 12.108, 12.391], [6.376, 11.242, 10.429], [7.991, 3.062, 5.862], [4.97, 3.332, 4.055], [2.042, 3.172, 3.462], [2.563, 8.83, 2.829], [11.037, 7.883, 4.757], [2.071, 1.294, 12.906], [7.434, 1.488, 12.664], [8.264, 10.147, 14.489], [5.534, 11.213, 14.79], [2.771, 7.642, 13.311], [5.095, 1.054, 1.365], [10.6, 2.746, 3.549], [10.856, 2.479, 8.491], [3.726, 13.804, 12.538], [11.175, 0.274, 4.959], [9.469, 5.082, 7.318], [13.332, 1.097, 7.71], [0.061, 9.733, 10.967], [14.116, 1.625, 0.992], [13.011, 10.174, 1.405], [11.914, 5.044, 14.056], [11.918, 5.344, 5.801], [7.77, 13.847, 2.173], [9.975, 1.471, 1.044], [2.589, 6.163, 8.986], [4.969, 0.276, 10.273], [6.099, 14.259, 14.121], [13.724, 5.728, 2.005], [8.106, 5.366, 3.135], [2.801, 11.148, 4.756], [0.52, 12.619, 6.862], [5.639, 3.728, 12.191], [13.452, 6.47, 8.029], [14.648, 12.297, 2.562], [5.966, 2.662, 7.913], [9.146, 0.721, 7.08], [1.092, 7.215, 6.764], [7.767, 3.066, 0.18], [0.719, 9.835, 8.195], [5.512, 14.118, 5.166], [13.509, 3.135, 3.415], [3.348, 0.7, 6.425], [11.051, 13.493, 14.565], [1.714, 11.22, 14.846], [11.227, 8.556, 11.026], [12.566, 14.248, 2.082], [9.11, 13.107, 4.718], [3.431, 2.655, 10.685], [5.334, 11.355, 6.181], [7.216, 4.475, 9.832], [13.367, 13.313, 8.979], [14.881, 13.324, 13.77], [4.44, 4.764, 6.539]], "Se": [[7.609, 12.982, 8.882], [8.968, 9.744, 7.6], [11.059, 12.691, 7.221], [6.012, 7.82, 8.072], [3.448, 10.204, 8.973]], "Si": [[4.191, 8.13, 9.44], [11.993, 2.402, 14.555], [13.609, 3.088, 11.519], [4.111, 12.876, 3.362], [6.005, 11.943, 2.357], [9.364, 12.065, 1.067], [7.495, 9.138, 9.241], [9.523, 11.758, 8.555]], "Te": [[0.719, 6.926, 11.063], [3.264, 13.694, 8.525], [8.552, 7.672, 11.009], [7.987, 6.838, 5.493], [10.56, 11.152, 3.134], [0.083, 4.127, 13.331], [2.604, 10.338, 12.258], [12.712, 9.186, 7.882], [13.849, 7.855, 3.886], [8.99, 5.411, 14.038], [0.829, 0.203, 5.176], [11.174, 8.402, 13.79], [10.737, 11.463, 10.832], [13.59, 11.417, 5.052], [2.801, 14.297, 1.75], [5.176, 7.521, 11.724], [0.785, 13.294, 11.005], [0.08, 2.662, 9.444], [4.276, 7.46, 4.595], [3.404, 2.844, 0.01], [12.275, 1.073, 12.344], [1.698, 5.603, 1.905], [0.188, 8.75, 14.84], [1.678, 4.093, 6.153], [11.837, 4.983, 11.136], [6.901, 10.28, 4.031], [4.611, 8.591, 0.747], [10.182, 7.05, 2.148]]}}, "run_times": ["melt and quench on a learned NEP in LAMMPS, and an anneal on PET-MAD-S 1.6, 6 runs (99 to 101 atoms): 1,086 to 1,362 s each on 4 vCPUs (AMD EPYC).", "r²SCAN+rVV10 relaxation in VASP, 6 runs (99 to 101 atoms): 701 to 1,538 s each on 16 vCPUs (AMD EPYC, Intel Xeon).", "r²SCAN response to a field in VASP, with no result, 2 runs: 64 to 138 s each on 16 vCPUs (AMD EPYC, Intel Xeon).", "r²SCAN+rVV10 elastic constants in VASP, 6 runs (99 to 101 atoms): 899 to 1,795 s each on 16 vCPUs (AMD EPYC, Intel Xeon).", "HSE06 levels in VASP, 4 runs (99 to 101 atoms): 141 to 233 s each on 16 vCPUs (AMD EPYC, Intel Xeon).", "r²SCAN optical spectrum in VASP, 4 runs (99 to 101 atoms): 656 to 1,060 s each on 16 vCPUs (AMD EPYC, Intel Xeon).", "r²SCAN response to a field in VASP, 2 runs (99 to 101 atoms): 4,231 to 22,756 s each on 16 vCPUs (AMD EPYC, Intel Xeon)."]}